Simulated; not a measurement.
{"formula": "Hf3Fe2Ga4", "space_group": "C2/m", "property": "altermagnetism and spin splitting", "method": {"name": "r²SCAN", "program": "dft", "known_error": "Its classing of a given order agreed with a second analysis for all 137 antiferromagnets in our tests, so it is as sure as the calculated order and structure."}, "notes": ["These values belong to the calculated collinear order, which may well not be the real one, and another order would have others.", "In the calculated order, spins are opposed in half of the Fe–Fe pairs at 3.39 Å and in all at 4.23 Å. The real crystal's pattern can be another.", "The values leave out spin–orbit coupling.", "The remaining notes are on the crystal's structure and ground state.", "r²SCAN puts the magnetic metals Cr, Fe and Co too low in energy beside many of their compounds, so one that has been made can seem unstable, most of all where that element is among its competing phases.", "r²SCAN can give a metal moments that are too large, or that the real one lacks, and can choose the wrong order."], "caution": "The crystal's structure or ground state is in some doubt; see the notes after the results.", "structure": {"cell": {"a": 9.829, "b": 4.229, "c": 7.981, "beta": 116.85}, "sites": [["Hf", "2a", 0, 0, 0], ["Hf", "4i", 0.3424, 0, 0.3247], ["Fe", "4i", 0.3495, 0, 0.6802], ["Ga", "4i", 0.0709, 0, 0.3961], ["Ga", "4i", 0.2921, 0, 0.9458]], "relaxed_in": "r²SCAN", "starting_structure": "a calculated one from the Alexandria database"}, "values": {"is_altermagnet": false, "largest_spin_moment_within_a_sphere_μB": 2.51}, "ground_state": {"method": "r²SCAN", "program": "dft", "energy_above_hull_meV_per_atom": 63, "magnetic_order": "antiferromagnetic"}, "notes_on_the_results": {"notes": ["It isn't an altermagnet, since a translation takes one spin's atoms to the other's, which makes the two spins' bands the same at every k-point. None of the orders that were searched is one.", "The remaining notes are on the crystal's structure and ground state.", "A non-collinear magnetic order, of which none was calculated, is likely to be lower.", "In its magnetic order, a distortion strains the crystal by up to 0.3%, which is averaged out in the structure that is given."]}}